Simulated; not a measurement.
{"formula": "FeRhAs", "space_group": "P2_1/m", "property": "magnetocrystalline anisotropy and orbital moments", "method": {"name": "r²SCAN with spin–orbit coupling, in the projected form, by second variation, summed by tetrahedra", "program": "dft", "known_error": "On 20 ferromagnetic metals in our tests, given their measured structures and orders, it had the measured easy direction for 16 and the anisotropy constant within a factor of two for 10, but another order can reverse its sign. r²SCAN has no unique form for spins that can tilt. On 60 random magnets with small cells, in the DFT code but with smearing, older PAW data and coarser k-meshes, the spin–orbit part in its multicollinear form, which we trust less, differed from the projected form's by a median of 21%, and had the other sign for 6. In the projected form, second variation came within 10% of self-consistent runs for 56 of the 58 of those that had both."}, "notes": ["These values belong to the calculated collinear order, which may well not be the real one, and another order would have others.", "An element's sites are numbered as they come in the structure.", "The remaining notes are on the crystal's structure and ground state.", "r²SCAN puts the magnetic metals Cr, Fe and Co too low in energy beside many of their compounds, so one that has been made can seem unstable, most of all where that element is among its competing phases.", "In square sheets of Fe in tetrahedra, r²SCAN gives moments that are too large, and often a gap. Real crystals with such sheets are mostly metals, with smaller moments or, as in FeSe and LiFeAs, no magnetic order.", "r²SCAN can give a metal moments that are too large, or that the real one lacks, and can choose the wrong order."], "caution": "The crystal's structure or ground state is in some doubt; see the notes after the results.", "values": {"anisotropy_constant_MJ_per_m3": 0.14, "anisotropy_energy_meV_per_magnetic_atom": 0.036, "easy_axis": "[−0.23 0 1]", "hard_axis": "[1 0 0.10]", "direction_is_clear_of_the_k_point_error": true, "orbital_moments_μB": {"spins along [−0.23 0 1]": {"Fe": 0.041, "Rh": 0.01}, "spins along b": {"Fe": 0.039, "Rh": 0.006}}}, "structure": {"cell": {"a": 3.625, "b": 3.555, "c": 6.409, "beta": 92.28}, "sites": [["Fe", "2e", 0.2228, 0.25, 0.0085], ["Rh", "2e", 0.7591, 0.25, 0.6371], ["As", "2e", 0.7349, 0.25, 0.2644]], "relaxed_in": "r²SCAN", "starting_structure": "a guess, made by putting other elements into another crystal's structure, and relaxing or resizing it with learned potentials"}, "ground_state": {"method": "r²SCAN", "program": "dft", "energy_above_hull_meV_per_atom": 141, "magnetic_order": "antiferromagnetic"}, "notes_on_the_results": {"notes": ["In the calculated order, spins are parallel out to 2.40 Å, and opposed in all of the Fe–Fe pairs at 2.69 Å and in none at 3.56 Å. The real crystal's pattern can be another.", "Spin–orbit coupling is added to the collinear state by second variation. In r²SCAN the spin moments within atomic spheres are Fe ±2.62, Rh ±0.03 μB.", "The easiest direction is [−0.23 0 1]. Spins along b cost 0.0359 meV per magnetic atom more, and along [1 0 0.10], the hardest, 0.0928. The barrier between the first two is K = 0.140 MJ/m³, to within about 0.027 from the k-points and how they are summed.", "In meV per magnetic atom, the energy along b less that along [−0.23 0 1] is made of +0.068 from spin–orbit coupling in second variation with smearing, +0.001 from removing the smearing and −0.033 from the dipolar fields between the atoms (without a sample's shape). Half the change in each element's spin–orbit energy is Fe −0.002, Rh +0.127, As −0.071. That splits what two elements cause together equally between them, and would add up to the first part if second order were exact.", "Orbital moments are means over a site's atoms, projected on orthogonalised (Löwdin) atomic orbitals, in second variation, and positive where parallel to the atom's spin.", "The dipolar part is summed over the spin density of the run without spin–orbit coupling. It leaves out each atom's field on itself, taking an atom to be all the points that lie nearest to it. With touching spheres as the atoms, it would be −0.032 meV per magnetic atom, in place of −0.033.", "In its projected form, r²SCAN sees the spin density only along the direction that is being tested, so a tilt of the spins away from that direction has no exchange field.", "The finest k-mesh has 2,016 points. The directions' energies are summed on it by tetrahedra, which have no smearing but converge more slowly with the k-mesh. The density, the spin and orbital moments and the elements' shares have a Gaussian smearing of 0.1 eV. The PAW data and the cutoff, of 561 eV, are the defaults of the DFT code.", "The anisotropy is for 0 K, and includes the dipolar energy. We haven't tested the orbital moments against measurements. The anisotropy belongs to the distorted crystal, and can be quite different in space group P4/nmm, with which the relaxation began.", "The remaining notes are on the crystal's structure and ground state.", "The crystal's relaxation began in space group P4/nmm with 6 atoms in the primitive cell, and didn't keep that symmetry.", "Learned potentials relaxed some other structures of this formula and put them higher, and DFT didn't calculate them, so one may still be lower.", "Against the structure on which the magnetic orders were first compared, the lowest one's relaxation strains the crystal by up to 2.7% and shifts atoms by up to 0.11 Å."]}, "run_times": {"this_property": ["r²SCAN single point (12 atoms, 252 k-points, spin-polarised): 21 s on 8 vCPUs (Intel Xeon).", "NumPy and SciPy, dipolar sum over the spin density: 3 s on 8 vCPUs (Intel Xeon).", "r²SCAN single point with force-theorem magnetic anisotropy, continued from the converged state (12 atoms, 252 k-points, 2,016-point k-mesh for the non-self-consistent bands, spin-polarised): 5.6 min on 8 vCPUs (Intel Xeon).", "Together these used 48 vCPU-minutes."]}}